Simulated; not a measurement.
{"formula": "Zn2PtO4", "space_group": "Imma", "property": "refractive index and optical absorption", "method": {"name": "r²SCAN by independent particles, moved to HSE06's gap, without excitons, local fields, phonons or spin–orbit coupling", "program": "dft", "known_error": "In our tests on 54 crystals with direct gaps over 1.2 eV, it missed the refractive index measured below the gap by 3% on average, while Abbe numbers were about a quarter too high, and absorption near the edge was often only half the measured."}, "notes": ["If p, d or f levels of Pt form a band edge, spin–orbit coupling mixes them, which can brighten a weak or forbidden transition, though not one that parity forbids.", "The onsets share the error of HSE06's gap. We have no test on such crystals, and in our tests on nine compounds of Pd, Pt or Ir without moments, none an oxide, fluoride or chloride, HSE06 missed the measured gap by 0.3 eV on average, either way.", "Coordinates of k are in the reciprocal axes of the conventional cell.", "The remaining notes are on the crystal's structure and ground state.", "The gap of an oxide of Zn, Cd, In or tetravalent Sn in r²SCAN is often half the real one."], "caution": "Some of these results are doubtful; see the notes after them.", "structure": {"cell": {"a": 5.882, "b": 6.129, "c": 8.672}, "sites": [["Zn", "4c", 0.25, 0.25, 0.25], ["Zn", "4e", 0, 0.25, 0.6487], ["Pt", "4a", 0, 0, 0], ["O", "8h", 0, 0.0183, 0.233], ["O", "8i", 0.2271, 0.25, 0.9989]], "relaxed_in": "r²SCAN", "starting_structure": "a calculated one from the Materials Project"}, "values": {"refractive_index_at_long_wavelengths": 2.23, "electronic_permittivity": 4.96, "refractive_index_at_589_nm": 2.31, "refractive_index_at_589_nm_by_polarisation": {"along a": 2.23, "along b": 2.37, "along c": 2.31}, "birefringence_at_long_wavelengths": 0.133, "birefringence_at_589_nm": 0.141, "abbe_number": null, "onset_of_direct_absorption_at_1_per_μm_eV": 3.45, "onset_above_band_gap_eV": 1.1, "onset_of_direct_absorption_at_10_per_μm_eV": 4.11, "direct_absorption_at_589_nm_per_μm": 0, "efficiency_of_an_ideal_solar_cell_0.5_μm_thick_by_direct_absorption_percent": 1.2}, "ground_state": {"method": "r²SCAN", "program": "dft", "energy_above_hull_meV_per_atom": 13, "magnetic_order": "none"}, "notes_on_the_results": {"notes": ["Every transition is moved up by 1.33 eV, which makes the least direct gap 2.75 eV, as in HSE06. The band gap in HSE06 is 2.34 eV, and without phonons nothing is absorbed between the two.", "The transition across r²SCAN's least direct gap, at the zone-boundary point k = (0, 0, 1), is forbidden or nearly so: its Kane energy 2|p|²/m is under 0.01 eV. The first transition at that point whose mean Kane energy is 1 eV or more lies 2.10 eV higher.", "Direct absorption that is under 1 per μm, but can still matter in a thick piece, begins at the least direct gap of 2.75 eV.", "The polarisations' onsets lie close together: their spread, from where one reaches 1 per μm to where all do, is 0.08 eV.", "Up to 10 eV, the mean ε₂, smoothed, has peaks of 7.6 at 7.2 eV and 3.2 at 9.3 eV.", "The mean index rises by 0.0631 from 656 to 486 nm, for an Abbe number of 20.7, which doesn't count, since with phonons the crystal would absorb some of that light across its indirect gap.", "Sunlight (AM1.5G) offers 8.3 mA/cm² above the band gap of 2.34 eV, of which a film 500 nm thick on a mirror, with no reflection at its front, absorbs 0.6 by direct transitions. With only the radiative loss of a perfect absorber with that gap, a film's efficiency would be 1.2%. With so indirect a gap a real film also absorbs with a phonon's help, as silicon does, and could be far more efficient.", "Spin–orbit coupling, which is left out, widens the least direct gap by 0.07 eV, and may move the onsets by as much.", "The remaining notes are on the crystal's structure and ground state.", "The crystal lies 13 meV per atom above another structure of this formula, one built by analogy with a form of Zn₂TiO₄, in space group P4_322."]}, "run_times": {"this_property": ["HSE06 single point with band energies (14 atoms, 5×5×5 k-mesh, bands at 4 k-points): 25 s on 16 vCPUs (AMD EPYC).", "r²SCAN single point with independent-particle optics, 2 runs (14 atoms, 5×5×5 k-mesh): 17 s (1 k-point for the optics, 28 empty bands) and 2.8 min (47 empty bands) on 4 vCPUs (AMD EPYC).", "Together these used 19 vCPU-minutes."]}}